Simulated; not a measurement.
{"formula": "Ga2AlSb3", "space_group": "I-4m2", "property": "point defect", "of": {"defect": "Mg on Al's site"}, "method": {"name": "r²SCAN+rVV10 supercell at one k-point, searched from several starting structures in PBEsol, corrected for its size, and set against HSE06's band edges", "program": "VASP 6.6.1, with our DFT code for the band edges and the permittivity, and pydefect 0.10.1 for the correction", "known_error": "Twenty-four acceptors' levels were 0.26 eV from measured ones on average, and mostly too deep; formation energies were 0.5 eV off for Schottky and Frenkel pairs, nearly all in halides, and a like calculation of neutral oxygen vacancies was 0.8 eV off."}, "notes": ["Charges from +1 to −1 were calculated, in a supercell of 54 atoms whose images lie 13.0 Å apart. There, at one mean-value k-point, away from Γ, VASP relaxed eight defect structures with PBEsol, and then, with r²SCAN+rVV10, the best at each charge that the defect held. A relaxation stops, often at its first step in the second functional, once it is predicted to gain under 4 meV more in the first or 8 meV in the second, and that gain is counted. One that runs out of steps may have up to 50 meV left. The size correction (after Kumagai and Oba) uses a static permittivity of 14.3 to 14.4 by axis.", "Only the nearest neighbours are listed, so longer bonds may be left out.", "The remaining notes are on the crystal's structure and ground state.", "Without spin–orbit coupling, a narrow gap in r²SCAN+rVV10 of a compound of Sb, Te, Hg or Tl can be too wide as well as too narrow.", "With spin–orbit coupling a gap in r²SCAN+rVV10 is usually too narrow, so it needn't be nearer the real one than the gap without."], "values": {"host_band_gap_eV": 1.18, "stable_charges": [0, -1], "transition_levels": [{"charges": "0/-1", "above_valence_band_eV": 0.02, "below_conduction_band_eV": 1.16, "kind": "shallow acceptor"}], "formation_energy_with_fermi_level_at_valence_band_top_eV": {"0": 0.89, "-1": 0.9}, "formation_energy_with_fermi_level_in_mid_gap_eV": 0.31, "growth_for_these_energies": {"favours_the_defect": "most", "chemical_potentials_from_elements_at_0_K_eV": {"Mg": -0.82, "Al": -0.47}, "in_equilibrium_with": ["elemental Sb", "solid AlSb from the Materials Project", "solid Mg₃Sb₂ from the Materials Project"]}}, "structure": {"cell": {"a": 4.329, "c": 18.37}, "sites": [["Ga", "4e", 0, 0, 0.3328], ["Al", "2a", 0, 0, 0], ["Sb", "2c", 0, 0.5, 0.25], ["Sb", "4f", 0, 0.5, 0.584]], "relaxed_in": "r²SCAN+rVV10", "starting_structure": "a guess, made by putting other elements into another crystal's structure, and relaxing or resizing it with learned potentials"}, "ground_state": {"method": "r²SCAN+rVV10", "program": "our DFT code", "energy_above_hull_meV_per_atom": 3, "magnetic_order": "none"}, "notes_on_the_results": {"notes": ["Aligned by the mean electrostatic potential, HSE06's valence-band top lies 0.16 eV below r²SCAN+rVV10's, and its conduction-band bottom 0.19 eV above r²SCAN+rVV10's, whose gap is 0.83 eV with the supercell's settings. These values leave out spin–orbit coupling, which narrows the ground state's gap by 0.21 eV. Unless it is said below, a deep level stays put while those edges move, so its depth changes by that edge's shift.", "The level (0/−1) is shallow: no deeper state of its hole was found by a search that began in PBEsol, and a hydrogen-like model with a calculated band mass of 0.27 free-electron masses binds it by roughly 0.018 eV.", "At a charge of −1, it has 4 Sb at 2.71 Å, where Al had 4 Sb at 2.66 Å.", "These energies put the crystal 3 meV per atom above its competing phases of other formulas, which is within the functional's error, so it is taken as level with them, which narrows the chemical potentials' range or fixes them.", "With the Fermi level less than 0.28 eV below the conduction-band bottom its energy is below zero, so it would form until it had pushed the Fermi level back."]}, "run_times": {"this_property": ["Our DFT code, r²SCAN single point, 2 runs (6 atoms): 6 s (64 k-points) and 9 s (243 k-points) on 4 vCPUs (AMD EPYC).", "Our DFT code, r²SCAN single point with band energies, 3 runs (6 atoms, 147 k-points): from 7 s (bands at 4 k-points) to 14 s (bands at 92 k-points) on 4 vCPUs (AMD EPYC), summing to 29 s.", "Our DFT code, HSE06 single point with band energies (6 atoms, 147 k-points, bands at 3 k-points): 72 s on 16 vCPUs (AMD EPYC).", "Our DFT code, r²SCAN DFPT Γ-point phonons, permittivity and Born charges with their ground state (6 atoms, 147 k-points, 1,176-point k-mesh for the density and further k-points of its own for the field's response): 53 s on 16 vCPUs (AMD EPYC).", "pydefect, finite-size charge corrections, 7 runs: 2 s each on 4 vCPUs (Intel Xeon), summing to 14 s.", "Its runs, timed or not, include those on the perfect crystal, and any on an element, but not those behind its hull of competing phases."]}}